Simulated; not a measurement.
{"formula": "Y2In3NpTe6", "space_group": "C2/m", "property": "electric field gradients and quadrupole couplings", "method": {"name": "r²SCAN+rVV10", "program": "dft", "known_error": "In our tests on 74 crystals, none a known magnet or with a U, 83 quadrupole couplings lay typically 10% from the measured ones, but small ones can be far off, and in four salts with nearly degenerate d orbitals Fe's Mössbauer splittings were mostly 1.6 to 3 times too large."}, "notes": ["The gradients are for atoms at rest. Vzz is the tensor's principal value of largest size. A coupling is the size of eQVzz/h, for the isotope's tabulated quadrupole moment Q (Stone, IAEA, INDC(NDS)-0833, 2021). A site's number counts its element's sites in the structure's order.", "Spin–orbit coupling is left out, which can move the gradients at and beside In, Np and Te. In our tests it moved some heavy elements' by next to nothing, and Bi's in Bi₂Se₃ by over half.", "The remaining notes are on the crystal's structure and ground state.", "A partly filled 5f shell has several states in r²SCAN, and a calculation can end in one that is up to 0.1 eV per atom above the lowest, with another gap and another ranking of the magnetic orders.", "The ground state's moments on neptunium are the spins alone, without the orbital moments that spin–orbit coupling brings. The real moments on neptunium, and their order, may be quite different, or they may vanish.", "The ground state's band edges weren't searched for again with spin–orbit coupling, so its gap with that may be too wide. The ground state's two gaps alone don't show whether spin–orbit coupling has inverted the bands.", "r²SCAN+rVV10 can choose the wrong magnetic order, or give one to a crystal that really has none."], "caution": "The crystal's structure or ground state is in some doubt; see the notes after the results.", "structure": {"cell": {"a": 7.643, "b": 13.226, "c": 8.419, "beta": 107.58}, "sites": [["Y", "4g", 0, 0.1668, 0], ["In", "2c", 0, 0, 0.5], ["In", "4h", 0, 0.3348, 0.5], ["Np", "2b", 0, 0.5, 0], ["Te", "4i", 0.2343, 0, 0.2217], ["Te", "8j", 0.2444, 0.3305, 0.2238]], "relaxed_in": "r²SCAN+rVV10", "starting_structure": "a calculated one from the Alexandria database"}, "values": {"sites": {"Y": {"Vzz_1e21_V_per_m2": -0.6, "asymmetry": 0.29}, "In1": {"Vzz_1e21_V_per_m2": -1.41, "asymmetry": 0.12, "Vzz_axis": "at 16° to its shortest bond (to Te)", "isotope": "115In", "quadrupole_coupling_size_MHz": 26.4, "highest_NQR_line_MHz": 4.39}, "In2": {"Vzz_1e21_V_per_m2": -0.96, "asymmetry": 0.67, "Vzz_axis": "at 36° to its shortest bond (to Te)", "isotope": "115In", "quadrupole_coupling_size_MHz": 17.9, "highest_NQR_line_MHz": 2.87}, "Np": {"Vzz_1e21_V_per_m2": null}, "Te1": {"Vzz_1e21_V_per_m2": 5.09, "asymmetry": 0.43}, "Te2": {"Vzz_1e21_V_per_m2": 5.22, "asymmetry": 0.41}}}, "ground_state": {"method": "r²SCAN+rVV10", "program": "dft", "energy_above_hull_meV_per_atom": 26, "magnetic_order": "antiferromagnetic"}, "notes_on_the_results": {"notes": ["In 10²¹ V/m², Vzz comes out as −2.17 (asymmetry 0.53) at Np. That isn't given as a value, since the f shell may be partly filled, and this calculation can't be relied on for which of its orbitals are filled.", "By Löwdin's projections, In1's p orbital along the axis of Vzz holds 0.39 electrons, and the two across it 0.35 each on average; In2's p orbital along the axis of Vzz holds 0.39 electrons, and the two across it 0.36 each on average. These counts move charge from anions to cations, so they compare only between sites with like neighbours, and to about 0.03 electron. In our tests an imbalance of under 0.2 electron followed the gradient poorly.", "The gradients are those of the magnetic state, whose order, uneven filling of the orbitals or slight distortion can give a site a gradient or an asymmetry that the structure's symmetry forbids. Where it makes a site's atoms differ, the largest is given. Vzz runs from +4.95 to +5.22 at Te2. An NQR line leaves out the hyperfine field of that order, which would split it.", "The remaining notes are on the crystal's structure and ground state.", "In r²SCAN+rVV10, a gap as narrow as this crystal's is often half the real one, or less."]}, "run_times": {"this_property": ["r²SCAN+rVV10 single point with electric field gradients, with its SCF unconverged (24 atoms, 48 k-points, spin-polarised): 21 min on 16 vCPUs (Intel Xeon).", "r²SCAN+rVV10 single point with electric field gradients (24 atoms, 48 k-points, spin-polarised): 25 min on 32 vCPUs (Intel Xeon).", "r²SCAN+rVV10 single point, with its SCF unconverged (24 atoms, 48 k-points, spin-polarised): 17 min on 16 vCPUs (Intel Xeon).", "r²SCAN+rVV10 single point (24 atoms, 48 k-points, spin-polarised): 25 min on 32 vCPUs (Intel Xeon).", "Together these used 37 vCPU-hours."]}}